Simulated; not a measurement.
{"formula": "C14H13BrN2O2S", "space_group": "P-1", "property": "relaxed structure and formation energy", "method": {"name": "r²SCAN+rVV10", "program": "dft", "known_error": "On molecular and organic crystals with hydrogen in our tests, none with a Hubbard U, it put 14 formation energies 0.1 eV per atom below their measured enthalpies, and made volumes 5% too small, on average. Its competing phases and elements may have used any of our builds. Put on one zero, their energies agreed within 0.13 meV per atom in nine of ten, but about one magnetic run in fifty ended in another state."}, "notes": ["The hull is built from a list of measured and predicted phases of these elements, in the same method. Most of those were relaxed by a learned potential and then loosely by DFT, which in a few left the potential's cell as it was.", "The formation energy leaves out zero-point energy, which matters with so much hydrogen, and in our tests those of compounds rich in N–H bonds lay 0.06 to 0.19 eV per atom below their measured enthalpies.", "The cohesive energy is relative to free atoms, and not to free molecules.", "An organic compound can lie far above the hull and still keep, since its bonds change only over high barriers.", "The groups are judged by their atoms' distances, and leave out bonds to metals.", "A label such as C1 counts that element's sites, in the structure's order.", "The formation energy is relative to graphite, H₂ molecules, O₂ molecules, N₂ molecules, orthorhombic S₈ and solid Br₂.", "Our list of phases has no other structure of this formula, so none was compared.", "In a crystal of molecules, the gap in r²SCAN+rVV10 was typically 35 to 45% narrower than by G₀W₀ in our tests."], "values": {"formation_energy_eV_per_atom": -0.084, "energy_above_hull_meV_per_atom": 293, "cohesive_energy_eV_per_atom": 4.88, "band_gap_eV": 2.92, "gap_is_direct": false, "least_direct_gap_eV": 2.96, "density_g_per_cm3": 1.72, "volume_Å3_per_atom": 10.31, "magnetic_order": "none", "covalent_groups_of_non_metals_per_formula_unit": {"C14H13BrN2O2S": 1}, "dimensions_of_bonding": 0, "is_polar": false, "nearest_neighbours_Å": {"H–N": 1.03, "C–H": 1.08, "C–N": 1.28, "C–C": 1.38, "O–S": 1.43, "C–Br": 1.9}, "neighbours": {"C1, C3, C4, C8, C9, C10, C12 and C14": "1 H at 1.08 to 1.09 Å and 2 C at 1.38 to 1.40 Å (C–C–C 119 to 121°)", "C2 and C11": "3 C at 1.40 to 1.50 Å", "C5": "2 C at 1.39 Å (122° apart) and 1 Br at 1.90 Å", "C6": "1 H at 1.09 Å, 1 N at 1.28 Å and 1 C at 1.45 Å (N–C–C 123°)", "C7": "3 H (2 at 1.09 and 1 at 1.10 Å) and 1 C at 1.50 Å", "C13": "2 C at 1.39 Å (121° apart) and 1 S at 1.75 Å", "H1, H2, H3, H4, H5, H6, H7, H8, H9, H10, H11 and H13": "1 C at 1.08 to 1.10 Å", "H12": "1 N at 1.03 Å, facing 1 O at 1.85 Å (N–H···O 175°)", "O1 and O2": "1 S at 1.43 to 1.45 Å", "N1": "1 C at 1.28 Å and 1 N at 1.37 Å (C–N–N 114°)", "N2": "1 H at 1.03 Å, 1 N at 1.37 Å and 1 S at 1.65 Å (N–N–S 119°)", "S": "2 O at 1.43 and 1.45 Å (120° apart), 1 N at 1.65 Å and 1 C at 1.75 Å", "Br": "1 C at 1.90 Å"}, "lowest_mixture_of_other_formulas": [{"formula": "C", "share_of_atoms": 0.417}, {"formula": "H2O", "space_group": "R-3", "share_of_atoms": 0.182, "formation_energy_eV_per_atom": -1.067, "structure_is_from": "the Materials Project"}, {"formula": "NH4Br", "space_group": "P-43m", "share_of_atoms": 0.182, "formation_energy_eV_per_atom": -0.6, "structure_is_from": "the Materials Project"}, {"formula": "(NH4)2S", "space_group": "Fm-3m", "share_of_atoms": 0.125, "formation_energy_eV_per_atom": -0.377, "structure_is_from": "OQMD"}, {"formula": "(NH4)2S5", "space_group": "P2_1/c", "share_of_atoms": 0.057, "formation_energy_eV_per_atom": -0.3, "structure_is_from": "the Materials Project"}, {"formula": "CH4", "space_group": "I-43m", "share_of_atoms": 0.038, "formation_energy_eV_per_atom": -0.258, "structure_is_from": "the Materials Project"}], "energy_above_that_mixture_meV_per_atom": 293}, "structure": {"cell": {"a": 5.913, "b": 9.27, "c": 12.599, "alpha": 96.75, "beta": 96.78, "gamma": 92.06}, "sites": [["C", "2i", 0.0495, 0.2572, 0.4884], ["C", "2i", 0.0615, 0.1017, 0.3204], ["C", "2i", 0.1492, 0.9646, 0.6676], ["C", "2i", 0.1592, 0.2118, 0.3999], ["C", "2i", 0.1618, 0.8077, 0.5036], ["C", "2i", 0.1779, 0.0671, 0.2264], ["C", "2i", 0.2336, 0.5652, 0.711], ["C", "2i", 0.2616, 0.9193, 0.5801], ["C", "2i", 0.2594, 0.3515, 0.8177], ["C", "2i", 0.2912, 0.5648, 0.0997], ["C", "2i", 0.3611, 0.4769, 0.788], ["C", "2i", 0.3786, 0.2684, 0.8878], ["C", "2i", 0.3964, 0.6893, 0.0721], ["C", "2i", 0.4141, 0.4821, 0.1688], ["H", "2i", 0.0541, 0.529, 0.6939], ["H", "2i", 0.0844, 0.3181, 0.7858], ["H", "2i", 0.126, 0.3425, 0.5494], ["H", "2i", 0.1165, 0.5329, 0.068], ["H", "2i", 0.227, 0.0498, 0.7286], ["H", "2i", 0.2446, 0.6802, 0.743], ["H", "2i", 0.3226, 0.2639, 0.3917], ["H", "2i", 0.3242, 0.1392, 0.2188], ["H", "2i", 0.2943, 0.173, 0.9108], ["H", "2i", 0.3063, 0.5569, 0.6346], ["H", "2i", 0.3327, 0.3838, 0.1888], ["H", "2i", 0.3702, 0.0258, 0.07], ["H", "2i", 0.4263, 0.9693, 0.5728], ["O", "2i", 0.0176, 0.7364, 0.9569], ["O", "2i", 0.3806, 0.8423, 0.9094], ["N", "2i", 0.1115, 0.9614, 0.1526], ["N", "2i", 0.2274, 0.9575, 0.0648], ["S", "2i", 0.2424, 0.801, 0.9897], ["Br", "2i", 0.321, 0.7373, 0.3869]], "relaxed_in": "r²SCAN+rVV10", "before_relaxation": {"source": "a measured one from the Crystallography Open Database", "space_group": "P-1", "cell": {"a": 5.956, "b": 9.4, "c": 12.802, "alpha": 97.15, "beta": 96.35, "gamma": 92.13}, "sites": [["C", "2i", 0.0498, 0.2565, 0.4856], ["C", "2i", 0.0615, 0.1042, 0.3191], ["C", "2i", 0.146, 0.9627, 0.6682], ["C", "2i", 0.158, 0.2132, 0.397], ["C", "2i", 0.1578, 0.8098, 0.5051], ["C", "2i", 0.1762, 0.0704, 0.2247], ["C", "2i", 0.2421, 0.5639, 0.7146], ["C", "2i", 0.2559, 0.9195, 0.5805], ["C", "2i", 0.2666, 0.3507, 0.8168], ["C", "2i", 0.2888, 0.5685, 0.1006], ["C", "2i", 0.3687, 0.4747, 0.7894], ["C", "2i", 0.3822, 0.2666, 0.8846], ["C", "2i", 0.3941, 0.6925, 0.0754], ["C", "2i", 0.4088, 0.4855, 0.1672], ["H", "2i", 0.0836, 0.5282, 0.7], ["H", "2i", 0.1149, 0.3231, 0.7884], ["H", "2i", 0.1167, 0.3301, 0.5387], ["H", "2i", 0.1368, 0.5413, 0.0725], ["H", "2i", 0.2119, 0.0381, 0.72], ["H", "2i", 0.2496, 0.6643, 0.7471], ["H", "2i", 0.2995, 0.2583, 0.3894], ["H", "2i", 0.302, 0.1305, 0.215], ["H", "2i", 0.3105, 0.183, 0.9034], ["H", "2i", 0.3107, 0.5572, 0.6481], ["H", "2i", 0.3386, 0.4, 0.1838], ["H", "2i", 0.34, 0.017, 0.064], ["H", "2i", 0.3971, 0.9646, 0.5722], ["O", "2i", 0.0223, 0.7391, 0.9616], ["O", "2i", 0.3836, 0.84, 0.9144], ["N", "2i", 0.1135, 0.9626, 0.1544], ["N", "2i", 0.2297, 0.9574, 0.0658], ["S", "2i", 0.2449, 0.8026, 0.9939], ["Br", "2i", 0.3129, 0.7437, 0.3877]]}}, "measured": ["Measured at 100 K: a = 5.956 Å, b = 9.400 Å, c = 12.802 Å, α = 97.15°, β = 96.35° and γ = 92.13° (Kia et al., Acta Crystallographica E, 2009; COD 2221481). The relaxed volume is 3.6% smaller. In the measured cell, the relaxed fractional coordinates put every atom but H within 0.08 Å of its measured place, and every H within 0.20 Å. A measured place of H is often rough, above all where it was found with X-rays, which hardly see H and put it too near the atom that it is bonded to."], "notes_on_the_results": {"notes": ["DFT reaches this structure both by itself and after a learned potential has taken the relaxation's first steps. No distortion of lower symmetry was looked for, except any that an order of spins or orbitals brings, so the crystal may be unstable against one.", "The strongest bonds, judged by their lengths, form separate C₁₄H₁₃O₂N₂SBr groups, and the shortest contact between those is H–O at 1.85 Å. Between atoms other than H it is O–N at 2.88 Å.", "No moments survive from a start with parallel spins.", "The band gap is indirect, from the zone-boundary point k = (0.5, 0.5, −0.5) to the zone-boundary point k = (0, 0, 0.5). The least direct gap lies at a point near k = (0.05, 0.07, 0.25). Here k is in the reciprocal axes of the conventional cell."]}, "run_times": {"relaxation_and_ground_state": ["The learned potential PET-MAD, first guess at the structure, which DFT may not use (66 atoms): 34 s on 4 vCPUs (Intel Xeon).", "r²SCAN+rVV10 single point, 2 runs (66 atoms, 16 k-points, spin-polarised): 18 to 20 s each on 16 vCPUs (AMD EPYC).", "r²SCAN+rVV10 relaxation, 4 runs (66 atoms): from 20 s (12 k-points, 7 steps) to 32 s (72 k-points, 2 steps) on 16 vCPUs, summing to 1.9 min.", "r²SCAN+rVV10 single point with band energies, 3 runs (66 atoms, 16 k-points): from 23 s (bands at 45 k-points) to 29 s (bands at 87 k-points) on 16 vCPUs (AMD EPYC), summing to 76 s.", "Together these used 63 vCPU-minutes."]}}